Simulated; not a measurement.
{"fragment": "cyclo[CCHCHCHCH]", "formula": "C5H4", "covered_by": "Si*, 20 in the cell, or 12.6 a nm²", "face": "MnP-type RhSi(011)", "about": "Part of a network of reactions for the thermal atomic layer deposition of RhSi on itself. The slab was cut from the crystal at rev-vdW-DF2's lattice (a = 5.570, b = 3.107, c = 6.393 Å), and is 7.0 Å thick, with its lowest 50% of atoms held and Si outermost. In rev-vdW-DF2 it had the lowest surface energy of 38 endings of 9 low-index faces that aren't polar, each in its smallest cell, at chemical potentials midway between those of the film's equilibria with its two neighbouring solids. In rev-vdW-DF2's tests of this slab with Cl, CO and an adatom, a finer k-mesh than the energies' moved an energy of adsorption by up to 0.02 eV (1.2%), and more held layers by 0.05 eV (3.8%), where the percentages are of those energies' mean size. The film is taken to be this form of the crystal, though it may grow in another, or be amorphous.", "method": "Plane-wave PAW DFT in our DFT code. rev-vdW-DF2 made the structures and vibrations, from starts that learned potentials proposed, and r²SCAN+rVV10, optB88-vdW and RPBE are single points on those structures. optB88-vdW is close kin to rev-vdW-DF2, so their agreement shows little. RPBE has no dispersion, so it binds large fragments too weakly, to the slab and to each other. A star marks what is adsorbed. Energies are electronic, with no zero-point energy unless they say so. PET-MAD ran with D3 dispersion. The slab is Rh48Si48, with its lowest 48 atoms held, in a cell of 1.58 nm² by 25 Å, with a dipole correction. Its k-mesh is 2×2 shifted for structures and 2×2 shifted for energies, which are extrapolated from a Gaussian smearing of 0.2 eV. Each energy had a search for lower electronic states. rev-vdW-DF2's also tested for a magnet, and the other methods have spin only where it found one. In a bond or a structure the slab's atoms are marked (s) and the layer's (l), and z is from the slab's highest atom under the layer alone. Atoms count as bonded within 1.22 times the sum of their covalent radii plus 0.1 Å, and hollows of different stacking aren't told apart. Wavenumbers are with the slab held still, so by the reduced mass the stretch of a bond to one of its atoms is too low, by up to about half where that atom is much the lighter. The layer is held still too, so the stretch of a heavy atom's bond to one of its light atoms can be several times too low. The layer serves as the surface. Its atoms stay near their places in the lowest arrangement found in which all touch the slab, and none of the slab's moves by over about 1.8 Å. Each energy is taken against that layer alone. Whatever the equation names is added to the whole layer. Whether such a layer would form, or last at a process's temperature, isn't tested here.", "the_layer_alone_in_rev-vdW-DF2": {"copies_by_their_bonds": {"Si to 2 Rh and 1 Si": 8, "Si to 1 Rh and 1 Si": 7, "Si to 1 Si": 3, "Si to 2 Rh": 1, "Si to 1 Rh and 2 Si": 1}, "contacts_of_bonding_length_between_copies": {"Si–Si": 27}}, "known_errors": ["Against 9 binding energies of H, O and small molecules on Ru, Rh and Ir, derived from measurements, the mean absolute error was 0.33 eV (29% of the mean size) in rev-vdW-DF2, 0.49 (43%) in r²SCAN+rVV10, 0.33 (29%) in optB88-vdW and 0.29 (25%) in RPBE. In rev-vdW-DF2, all of them were too strong. RPBE's error is mostly that of NH₃ and two alkanes, which it binds too weakly or not at all. In rev-vdW-DF2, 7 differences between them of over 0.2 eV (0.61 on average) were 25% off, and 100% had the right sign. So rev-vdW-DF2 missed our pass mark (0.2 eV and 25%, with differences under 50% off and 85% right in sign). Trends between faces are barely tested. No measured case had a halogen, a precursor or a large ligand, or was on Mo or a compound.", "That check is of clean faces. Among spectators only two values were checked, water's binding among O on Ru and CO's barrier to burning among O on Rh (with 0.44 of a layer, against the measured 0.5), and the mean absolute error was 0.18 eV (20% of the mean size) in rev-vdW-DF2, 0.33 (37%) in r²SCAN+rVV10, 0.18 (21%) in optB88-vdW and 0.27 (30%) in RPBE. These are too few for a pass.", "A lower arrangement may exist. A fragment that is no step's reactant has seldom had such a start.", "Of 161 random states and tops on covered faces, a search twice as long from another seed found one lower by over 0.1 eV for 29 (18%), by 1.12 eV at most, and only a higher one for 25. It found one for 1 of the 2 that had none.", "In 14 random cases with no spin in the narrower cells, VASP's r²SCAN+rVV10 gave the saddles' heights over their two ends within 0.008 eV of this program's on average (1.0% of their mean size), and 0.04 eV at worst."], "search": "The learned potential PET-MAD relaxed 112 starts, and then 96 changes to the lowest. Another learned potential relaxed the lowest again, with more starts. DFT relaxed 5 of the proposed structures.", "reaction": "5 CH4(g) → cyclo[CCHCHCHCH]* + 8 H2(g)", "its_energy_eV": {"covered": {"rev-vdW-DF2": 5.34, "r²SCAN+rVV10": 5.91, "optB88-vdW": 5.21, "RPBE": 6.65, "range": "1.44 eV, 25% of their mean size (0.70 eV without RPBE)", "signs": "agree"}, "clean": {"rev-vdW-DF2": 5.58, "r²SCAN+rVV10": 6.21, "optB88-vdW": 5.54, "RPBE": 7.06}}, "rise_from_the_clean_face_eV": {"rev-vdW-DF2": -0.23, "r²SCAN+rVV10": -0.3, "optB88-vdW": -0.34, "RPBE": -0.41, "range": "0.18 eV, 56% of their mean size (0.11 eV without RPBE)", "signs": "agree"}, "in_rev-vdW-DF2": {"bonded": "C to 1 Si (×2)", "bonded_on_the_clean_face": "C to 1 Rh and 1 Si; C to 1 Si", "bonds_to_the_slab_Å": {"C1–Si(l)": [1.87], "C2–Si(l)": [1.98]}, "own_bonds_Å": {"C1–C2": 1.5, "C2–H3": 1.1, "C2–C4": 1.48, "C4–H5": 1.09, "C4–C6": 1.37, "C6–H7": 1.09, "C1–C8": 1.39, "C6–C8": 1.44, "C8–H9": 1.09}, "bader_charge_e": -1.26, "bader_charges_e": {"C1": -0.75, "C2": -0.54, "H3": 0.05, "C4": -0.06, "H5": 0.04, "C6": -0.03, "H7": 0.04, "C8": -0.04, "H9": 0.03}, "work_function_eV": {"the_layer_alone": 4.66, "with_it": 4.5}, "structure_Å": "C1 0.00 0.00 2.96; C2 -1.40 0.49 3.15; H3 -1.57 1.57 3.16; C4 -1.94 -0.32 4.27; H5 -2.94 -0.19 4.69; C6 -1.01 -1.25 4.63; H7 -1.13 -2.03 5.39; C8 0.17 -1.06 3.84; H9 1.07 -1.67 3.92; Si(l) 1.27 0.48 1.68; Si(l) -2.38 -0.22 1.59"}, "doubts": ["Some of these results are doubtful; see the notes after them."], "notes_on_the_results": {"doubts": ["cyclo[CCHCHCHCH]* moves an atom of the slab or the layer by 1.39 Å, so it doesn't simply lie on the face as that was cut."]}, "run_times": ["a search for a fragment's layers with the learned potential PET-MAD (132 atoms): 6,828 s on 16 vCPUs (AMD EPYC).", "anneals by molecular dynamics, and relaxations with a learned potential, and not DFT (116 atoms): 104 s on one shared H100.", "relaxations with a learned potential, and not DFT, 2 runs (116 to 125 atoms): 1 to 27 s each on one shared H100.", "rev-vdW-DF2 relaxation of a slab in our DFT code, 10 runs (116 to 125 atoms): 104 to 295 s each on 16 vCPUs (AMD EPYC, Intel Xeon).", "rev-vdW-DF2 single point on a slab in our DFT code, with a search for lower electronic states, 4 runs (116 to 125 atoms): 42 to 470 s each on 16 vCPUs (AMD EPYC, Intel Xeon).", "a search for a fragment's poses with the learned potential PET-MAD (125 atoms): 1,150 s on 16 vCPUs (AMD EPYC).", "r²SCAN+rVV10 single point on a slab in our DFT code, with a search for lower electronic states, 2 runs (116 to 125 atoms): 243 to 294 s each on 16 vCPUs (AMD EPYC, Intel Xeon).", "optB88-vdW single point on a slab in our DFT code, with a search for lower electronic states, 2 runs (116 to 125 atoms): 49 to 109 s each on 16 vCPUs (AMD EPYC, Intel Xeon).", "RPBE single point on a slab in our DFT code, with a search for lower electronic states, 2 runs (116 to 125 atoms): 32 to 36 s each on 16 vCPUs (AMD EPYC).", "rev-vdW-DF2 force constants of an adsorbate by finite differences in our DFT code, 2 runs (125 atoms): 980 to 1,172 s each on 16 vCPUs (Intel Xeon)."]}